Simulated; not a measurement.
{"formula": "NaAlGe", "space_group": "P4/nmm", "property": "the elastic constants, and the bulk, shear and Young's moduli, in a hybrid", "method": {"name": "small strains in a hybrid, starting from the crystal as relaxed in r²SCAN0", "program": "dft", "run_in": "r²SCAN0", "as_run": ["The DFT code strained the relaxed crystal in r²SCAN0. Its stresses are corrected for a coarse k-mesh by runs of r²SCAN. r²SCAN has next to no gap there, so a second coarse mesh checks that correction. With unscreened exchange a metal's shear constants may be further off."], "in_general": "The crystal is strained slightly along each independent direction, in the hybrid that relaxed it and its own magnetic order. Each cell's atoms are relaxed on a coarse k-mesh, and r²SCAN's change of stress on a fine one corrects for that, except in a magnetic or correlated insulator, or where a strain nearly closes r²SCAN's gap. The moduli are Hill's means at 0 K. The DFT code relaxes the crystal and each strained cell's atoms, and gives the stresses. Our own scripts combine them and fit the constants.", "caveats": ["Those differ slightly, which adds to the error of any difference between the runs, and can by itself fail a check."]}, "notes": ["The DFT code strained the relaxed crystal in r²SCAN0. Its stresses are corrected for a coarse k-mesh by runs of r²SCAN. r²SCAN has next to no gap there, so a second coarse mesh checks that correction. With unscreened exchange a metal's shear constants may be further off."], "structure": {"origin_choice": 2, "cell": {"a": 4.129, "c": 7.346}, "sites": [["Na", "2c", 0.25, 0.25, 0.3623], ["Al", "2a", 0.75, 0.25, 0], ["Ge", "2c", 0.25, 0.25, 0.7879]], "relaxed_in": "r²SCAN0", "starting_structure": "a measured one from the Crystallography Open Database"}, "values": {"bulk_modulus_in_GPa": 44, "shear_modulus_in_GPa": 28, "Young's_modulus_in_GPa": 69}, "notes_on_the_results": {"notes": ["Elastic constants in GPa (atoms relaxed under strains of about 2%, x along a and y in the plane of a and b): C₁₁ = 129, C₁₂ = −0.2, C₁₃ = 18.4, C₃₃ = 69.7, C₄₄ = 18.5, C₆₆ = 21.0.", "A polycrystal, by Hill's mean: bulk modulus 43.6 GPa, shear modulus 27.8 GPa, Young's modulus 68.8 GPa, Poisson's ratio 0.24.", "With 128 k-points on the coarse mesh in place of 108, the bulk and shear moduli are 44.1 and 29.5 GPa, and single strains' stiffnesses move by up to 19%.", "Held at r²SCAN0's lattice and not its own, and with its atoms relaxed, r²SCAN gives a bulk modulus of 43.9 GPa and a shear modulus of 27.6 GPa."], "on_the_method": {"caveats": ["With 128 k-points on the coarse mesh in place of 108, the bulk and shear moduli are 44.1 and 29.5 GPa, and single strains' stiffnesses move by up to 19%."]}}, "run_times": {"this_calculation": ["r²SCAN relaxation in a fixed cell for the elastic constants, 5 runs (6 atoms, 2,304 k-points): from 23 s (4 steps) to 60 s (6 steps) on 16 vCPUs (AMD EPYC), summing to 3.4 min.", "r²SCAN0 relaxation in a fixed cell for the elastic constants, 4 runs (6 atoms, 108 k-points): from 20 s (2 steps) to 45 s (5 steps) on 16 vCPUs, summing to 1.9 min.", "r²SCAN single point for the elastic constants, 8 runs (6 atoms): from 5 s (108 k-points) to 8 s (128 k-points) on 4 vCPUs (AMD EPYC), summing to 55 s.", "r²SCAN single point for the elastic constants, 4 runs (6 atoms, 2,304 k-points): 8 to 14 s each on 16 vCPUs, summing to 43 s.", "r²SCAN0 single point for the elastic constants, 4 runs (6 atoms, 128 k-points): 11 to 31 s each on 16 vCPUs (AMD EPYC), summing to 69 s.", "Together these used 2.0 vCPU-hours."]}}